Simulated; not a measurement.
{"formula": "Rb2WClF6", "space_group": "P1", "property": "orbital make-up of the electronic states", "method": {"name": "r²SCAN+U (U = 3 eV on W), with Löwdin's projections of the states", "program": "our DFT code", "known_error": "In our tests on eleven compounds of Cr to Ni, VASP's U, which acts on other orbitals than our DFT code's, gave the d states 1 to 9 points more of the valence edge, in one made the lowest empty state another band's, and moved the d states' centre up by up to 0.4 eV and the anion's p down by up to 0.6 in the five where those were compared, while another choice of orbitals often changes a share by 10 to 60% of itself."}, "notes": ["Our DFT code projects the states on free atoms' orbitals, made orthogonal by Löwdin's method, and our own script averages over energy, so counts and shares are approximate.", "A shell's centre is the mean energy of the middle 80% of its filled states, over all its element's atoms, and its marks are the means around their 10% and 90% points. Its count includes its share of the bonds, so a formally empty shell has one too.", "What a shell has below the lowest energy that is counted, as in the 2s bands of N, O and F, is left out, so its count can be short.", "Energies are from the valence-band top, and states are counted down to −12 eV, or −17 for Rb 4p. A shell may have gaps between its marks, so its centre is a mean and needn't be a level. Weight in a distant band can pull a mark far out, and the centre too.", "The U lowers the filled states of the shell that it acts on and raises the empty ones, so these figures depend on its size.", "The shares of the highest filled and the lowest empty state are means over any states that are degenerate with them. Those within 0.3 eV can differ, since a flatter band nearby can outweigh that state.", "The rest of the states lies in shells that aren't named, such as most elements' outer s, or in no orbital, as between the atoms. Most metals' empty p shells aren't projected on, so their neighbours' counts and shares take in part of that weight.", "These states are calculated without spin–orbit coupling, which would split Rb 4p and W 5d.", "The remaining notes are on the crystal's structure and ground state.", "The gap in r²SCAN+U may be too narrow, but a U on Mo or W can also open a gap in a crystal that is really a metal.", "The magnetic orders were compared without spin–orbit coupling, which is strong on W, and can change which is lowest.", "r²SCAN+U can choose the wrong magnetic order, or give one to a crystal that really has none.", "A U can give moments to a compound with one d electron that really has none, as it does the metal SrVO₃, and VO₂, whose ions really pair."], "caution": "The crystal's structure or ground state is in some doubt; see the notes after the results.", "values": {"filled_shells": {"Rb 4p": {"electrons_per_atom": 6.0, "centre_eV": -9.28, "lower_mark_eV": -9.4, "upper_mark_eV": -9.0}, "W 5d": {"electrons_per_atom": 2.9, "centre_eV": -5.77, "lower_mark_eV": -7.3, "upper_mark_eV": 0.0}, "Cl 3p": {"electrons_per_atom": 5.8, "centre_eV": -0.48, "lower_mark_eV": -0.6, "upper_mark_eV": -0.3}, "F 2p": {"electrons_per_atom": 5.5, "centre_eV": -5.02, "lower_mark_eV": -7.0, "upper_mark_eV": -3.9}}, "shares_within_0.3_eV_of_the_valence_band_top_percent": {"W 5d": 43, "F 2p": 30, "Cl 3p": 24, "the rest": 3}, "shares_within_0.3_eV_of_the_conduction_band_bottom_percent": {"W 5d": 71, "F 2p": 24, "the rest": 4}, "shares_of_the_highest_filled_state_percent": {"W 5d": 53, "F 2p": 37, "Cl 3p": 7, "the rest": 2}, "shares_of_the_lowest_empty_state_percent": {"W 5d": 69, "F 2p": 24, "the rest": 6}, "other_spins_edge_below_the_valence_band_top_eV": 0.26, "other_spins_edge_above_the_conduction_band_bottom_eV": 0.47, "top_and_bottom_have_opposite_spins": false}, "structure": {"cell": {"a": 5.718, "b": 5.644, "c": 7.815, "alpha": 70.68, "beta": 71.65, "gamma": 93.23}, "sites": [["Rb", "1a", 0, 0, 0], ["Rb", "1a", 0.3638, 0.3788, 0.4043], ["W", "1a", 0.7047, 0.6677, 0.7006], ["Cl", "1a", 0.4086, -0.017, 0.1964], ["F", "1a", -0.0144, 0.9175, 0.6435], ["F", "1a", 0.4114, 0.4339, 0.7591], ["F", "1a", 0.4919, 0.9126, 0.7022], ["F", "1a", 0.6623, 0.6151, 0.9631], ["F", "1a", 0.7773, 0.7012, 0.4375], ["F", "1a", 0.921, 0.423, 0.7028]], "relaxed_in": "r²SCAN+U (U = 3 eV on W)", "starting_structure": "a calculated one from the Alexandria database"}, "ground_state": {"method": "r²SCAN+U", "program": "our DFT code", "energy_above_hull_meV_per_atom": 43, "magnetic_order": "ferromagnetic", "kind_of_order_is_decided_in_this_method": false}, "notes_on_the_results": {"notes": ["The highest energy at which Rb 4p holds most of the states is −8.97 eV, and the next band begins 1.55 eV above that.", "The remaining notes are on the crystal's structure and ground state.", "The crystal's relaxation moved far from the starting structure.", "Started from a learned potential's guess instead, DFT relaxes the crystal into another form, with space group P1 and 22.33 Å³ per atom, which is 8 meV per atom lower, and which the energy above the hull doesn't count.", "The magnetic order is undecided, since the lowest states are too close to rank with confidence.", "The gap depends on the order: in r²SCAN+U and on the same k-points, another state, with opposed spins and no net moment, has a gap that is 0.05 eV wider.", "The electrons with a U may settle in several states, and this is the lowest that a search found in this cell."]}, "run_times": {"this_property": ["Our DFT code, r²SCAN+U single point with density of states (10 atoms, 100 k-points, 968-point k-mesh for the density of states, spin-polarised): 3.1 min on 16 vCPUs (Intel Xeon)."]}}